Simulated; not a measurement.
{"formula": "CaSn(BO3)2", "space_group": "R-3", "property": "band gap under pressure", "method": {"name": "r²SCAN, from cells of slightly less and more volume with the shape and atoms relaxed, at 0 K", "program": "dft", "known_error": "In our tests of r²SCAN on nine mostly stiff crystals without moments, the gap's dE/d ln V was on average 1.0 eV from the measured one and its dE/dP 7 meV per GPa, though a soft crystal's error per GPa can be many times that."}, "notes": ["The slopes leave out spin–orbit coupling, which can change them.", "The remaining notes are on the crystal's structure and ground state.", "The gap in r²SCAN is typically 20 to 30% too narrow, by our tests."], "values": {"gap_slope_with_pressure_meV_per_GPa": 60.3, "gap_slope_with_log_volume_eV": -7.35, "least_direct_gap_slope_with_log_volume_eV": -6.9, "hydrostatic_bulk_modulus_GPa": 122}, "structure": {"cell": {"a": 4.868, "c": 16.104}, "sites": [["Ca", "3a", 0, 0, 0], ["Sn", "3b", 0, 0, 0.5], ["B", "6c", 0, 0, 0.2396], ["O", "18f", 0.0292, 0.7331, 0.2419]], "relaxed_in": "r²SCAN", "starting_structure": "a measured one from the Crystallography Open Database"}, "ground_state": {"method": "r²SCAN", "program": "dft", "energy_above_hull_meV_per_atom": 0, "band_gap_eV": 4.73, "band_gap_with_spin_orbit_eV": 4.73, "magnetic_order": "none"}, "notes_on_the_results": {"notes": ["With 2% less and more volume (steps of 0.02 in ln V), and the shape and atoms relaxed, the pressure changes by +2.56 and −2.31 GPa, which is a bulk modulus of 122 GPa. Each 1% of volume changes a by 0.19% and c by 0.62%.", "The r²SCAN gap changes by +150 meV when squeezed and by −144 meV when stretched, so dE/d ln V is −7.35 eV and dE/dP is 60.3 meV per GPa.", "The least direct gap changes by +141 meV when squeezed and by −135 meV when stretched, so its dE/d ln V is −6.90 eV and its dE/dP is 56.6 meV per GPa."]}, "run_times": {"this_property": ["r²SCAN relaxation in a fixed cell, 5 runs (10 atoms, 432 k-points): from 4 s (2 steps) to 10 s (5 steps) on 16 vCPUs (AMD EPYC), summing to 37 s.", "r²SCAN single point with band energies, 3 runs (10 atoms, 98 k-points, bands at 51 k-points): 9 to 10 s each on 4 vCPUs (AMD EPYC), summing to 29 s.", "Together these used 12 vCPU-minutes."]}}